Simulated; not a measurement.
{"formula": "Mg4MnAu5", "space_group": "P4/mmm", "property": "magnetic moments under pressure", "method": {"name": "r²SCAN, from cells of slightly less and more volume with the shape and atoms relaxed, at 0 K", "program": "dft", "known_error": "In our tests of r²SCAN on three strongly magnetic metals, the net moment's fall with pressure was within 12% of the measured one in two of them, but three times too small in YFe₂, and in 29 crystals whose d ln m/d ln V was 1 or more, another meta-GGA found no magnetic order in half, and typically differed by a factor of two in the rest."}, "notes": ["The values leave out spin–orbit coupling.", "The remaining notes are on the crystal's structure and ground state.", "r²SCAN can give a metal moments that are too large, or that the real one lacks, and can choose the wrong order."], "values": {"log_moment_slope_with_log_volume": 0.23, "hydrostatic_bulk_modulus_GPa": 96.9}, "structure": {"cell": {"a": 3.255, "c": 16.331}, "sites": [["Mg", "2g", 0, 0, 0.1967], ["Mg", "2g", 0, 0, 0.3995], ["Mn", "1a", 0, 0, 0], ["Au", "1d", 0.5, 0.5, 0.5], ["Au", "2h", 0.5, 0.5, 0.0958], ["Au", "2h", 0.5, 0.5, 0.2984]], "relaxed_in": "r²SCAN", "starting_structure": "a calculated one from the Alexandria database"}, "ground_state": {"method": "r²SCAN", "program": "dft", "energy_above_hull_meV_per_atom": 8, "magnetic_order": "antiferromagnetic"}, "notes_on_the_results": {"notes": ["With 2% less and more volume (steps of 0.02 in ln V), and the shape and atoms relaxed, in the same magnetic order, the pressure changes by +2.03 and −1.84 GPa, which is a bulk modulus of 96.9 GPa. Each 1% of volume changes a by 0.34% and c by 0.32%.", "The integral of the spin density's size, which is 0.48 μB per atom, changes by −0.47% when squeezed and by +0.45% when stretched, so d ln m/d ln V is 0.23."]}, "run_times": {"this_property": ["r²SCAN relaxation in a fixed cell, 7 runs (20 atoms, 242 k-points, spin-polarised): from 24 s (1 step) to 64 s (3 steps) on 16 vCPUs, summing to 5.4 min."]}}